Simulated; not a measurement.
{"formula": "CuP10", "space_group": "P-1", "property": "point defect", "of": {"defect": "Si on P's site", "site": ["P", "2i", 0.5002, 0.6278, 0.2487]}, "method": {"name": "r²SCAN+rVV10 supercell at one k-point, searched from several starting structures in PBEsol, corrected for its size, and set against HSE06's band edges", "program": "VASP 6.6.1, with our DFT code for the band edges and the permittivity, and pydefect 0.10.1 for the correction", "known_error": "Twenty-four acceptors' levels were 0.26 eV from measured ones on average, and mostly too deep; formation energies were 0.5 eV off for Schottky and Frenkel pairs, nearly all in halides, and a like calculation of neutral oxygen vacancies was 0.8 eV off."}, "notes": ["Only the nearest neighbours are listed, so longer bonds may be left out.", "The remaining notes are on the crystal's structure and ground state.", "The gap in r²SCAN+rVV10 is typically 20 to 30% too narrow, by our tests."], "caution": "Some of these results are doubtful; see the notes after them.", "values": {"host_band_gap_eV": 1.67, "stable_charges": [0, -1], "transition_levels": [{"charges": "0/-1", "above_valence_band_eV": 0.43, "below_conduction_band_eV": 1.24}], "formation_energy_with_fermi_level_at_valence_band_top_eV": {"0": 1.54, "-1": 1.97}, "formation_energy_with_fermi_level_in_mid_gap_eV": 1.13, "growth_for_these_energies": {"favours_the_defect": "most", "chemical_potentials_from_elements_at_0_K_eV": {"Si": -0.49, "P": -0.01}, "in_equilibrium_with": ["solid Cu₂P₇ from the Materials Project", "solid SiP₂ from the Materials Project"]}, "unpaired_electrons": {"0": 1, "-1": 0}}, "structure": {"cell": {"a": 7.114, "b": 11.495, "c": 11.83, "alpha": 68.08, "beta": 83.5, "gamma": 84.02}, "sites": [["Cu", "2i", 0.2294, 0.1176, 0.468], ["Cu", "2i", 0.2262, 0.823, 0.7524], ["P", "2i", 0.0542, 0.3203, 0.9201], ["P", "2i", 0.0547, 0.5482, 0.6916], ["P", "2i", 0.0619, 0.8305, 0.462], ["P", "2i", 0.0672, 0.1018, 0.2005], ["P", "2i", 0.1626, 0.8968, 0.2638], ["P", "2i", 0.1672, 0.6307, 0.5004], ["P", "2i", 0.1725, 0.1276, 0.0086], ["P", "2i", 0.1848, 0.355, 0.7338], ["P", "2i", 0.2258, 0.4393, 0.9776], ["P", "2i", 0.2491, 0.2044, 0.259], ["P", "2i", 0.2504, 0.9054, 0.5453], ["P", "2i", 0.239, 0.6117, 0.795], ["P", "2i", 0.4796, 0.4271, 0.2918], ["P", "2i", 0.4892, 0.6497, 0.0567], ["P", "2i", 0.4766, 0.9063, 0.2677], ["P", "2i", 0.4881, 0.1594, 0.5327], ["P", "2i", 0.4794, 0.6381, 0.5127], ["P", "2i", 0.4849, 0.1471, 0.0131], ["P", "2i", 0.4925, 0.8862, 0.7923], ["P", "2i", 0.5002, 0.6278, 0.2487]], "relaxed_in": "r²SCAN+rVV10", "starting_structure": "a calculated one from the Materials Project"}, "ground_state": {"method": "r²SCAN+rVV10", "program": "our DFT code", "energy_above_hull_meV_per_atom": 0, "magnetic_order": "none"}, "notes_on_the_results": {"notes": ["Charges from +1 to −1 were calculated, in a supercell of 88 atoms whose images lie 12.9 Å apart. There, at one mean-value k-point, away from Γ, VASP relaxed ten defect structures with PBEsol, and then, with r²SCAN+rVV10, the best at each charge that the defect held. A relaxation stops, often at its first step in the second functional, once it is predicted to gain under 4 meV more in the first or 8 meV in the second, and that gain is counted. One that runs out of steps may have up to 50 meV left. The size correction (after Kumagai and Oba) uses a static permittivity of 7.8 to 12.4 by axis. Of three sites it is on the one that is lowest at a charge of −1, by 0.23 and 0.59 eV in PBEsol. Its other charges were started only there, and on another site its levels may differ. Of the 20 sites that P has, only three were calculated.", "Aligned by the mean electrostatic potential, HSE06's valence-band top lies 0.31 eV below r²SCAN+rVV10's, and its conduction-band bottom 0.20 eV above r²SCAN+rVV10's, whose gap is 1.15 eV with the supercell's settings. Unless it is said below, a deep level stays put while those edges move, so its depth changes by that edge's shift.", "At a charge of 0 the hole has a wide orbital made of the band's own states, so that hole's energy is counted from the valence-band top, and moves with it from r²SCAN to HSE06.", "At a charge of −1, it has 3 P at 2.27 to 2.37 Å, where P had 3 P at 2.19 to 2.31 Å, and lies 0.3 Å off the site. At a charge of 0, with one unpaired electron, it has 4 P at 2.29 to 2.74 Å, where P had 3 P at 2.19 to 2.31 Å, and lies 0.4 Å off the site.", "The following capture's numbers are only for information, and aren't settled, since a carrier has a wide orbital, which so small a cell confines. At a charge of 0 the defect can capture an electron from the conduction-band bottom, which frees 1.24 eV. The atoms then move, by 2.3 amu^½ Å in mass-weighted distance, and give 0.13 eV to phonons, so the emission peaks at 1.12 eV. By the forces that set off that motion, the phonons' mean energy is 29 meV, and so the Huang–Rhys factor is 4.3. That makes the band 0.14 eV wide at half its height in the cold, and 0.20 eV at 300 K. The two states' parabolas cross 2.5 eV up, which is the classical barrier to capture without light. Any error in HSE06's gap passes into these energies."]}, "run_times": {"this_property": ["Our DFT code, r²SCAN single point, 2 runs (44 atoms): 15 s (12 k-points) and 27 s (54 k-points) on 16 vCPUs (AMD EPYC).", "Our DFT code, r²SCAN single point with band energies, 3 runs (44 atoms, 12 k-points): from 28 s (bands at 45 k-points) to 51 s (bands at 84 k-points) on 16 vCPUs (AMD EPYC), summing to 1.9 min.", "Our DFT code, HSE06 single point with band energies (44 atoms, 8 k-points, bands at 5 k-points): 7.0 min on 32 vCPUs (AMD EPYC).", "Our DFT code, r²SCAN single point with band energies (44 atoms, 24 k-points, bands at 4 k-points): 15 s on 16 vCPUs (AMD EPYC).", "Our DFT code, r²SCAN DFPT Γ-point phonons, permittivity and Born charges with their ground state (44 atoms, 36 k-points, further k-points of its own for the field's response): 10 min on 16 vCPUs (AMD EPYC).", "pydefect, finite-size charge corrections, 11 runs: 2 to 3 s each on 4 vCPUs (AMD EPYC), summing to 25 s.", "Its runs, timed or not, include those on the perfect crystal, and any on an element, but not those behind its hull of competing phases."]}}